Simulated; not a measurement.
{"formula": "CeMnAsO", "space_group": "P4/nmm", "property": "surface energy and band edges", "of": {"face": "(1 0 1)", "termination": "Ce, with MnO at 0.49 Å beneath it as cut"}, "method": {"name": "r²SCAN on a slab", "program": "dft", "known_error": "We haven't tested such a face's values against measurement."}, "notes": ["The slab was started in the crystal's magnetic order, and no other was tried at the face.", "Its f electrons can settle in other orbitals than the crystal's, which isn't checked directly. In our tests that moved a metal's surface energy by about 0.1 J/m², and made an oxide's far too high.", "The surface stress is rough: in our test on one face of a metal, it went from 0.8 to 1.9 N/m with the mesh and the thickness.", "The moments are sizes, for each element's outermost atoms, however deep those lie. Each is within a sphere whose radius is about 0.4 of its atom's shortest bond, so a change in that bond at the face changes the value by that alone.", "The cut breaks 10.0 Ce–As (3.38 Å), 5.0 Ce–O (2.37 Å) and 5.0 Mn–As (2.53 Å) bonds per nm², besides 5.0 Mn–Mn (2.89 Å) contacts, for the two new faces together.", "The slab's atoms weren't shaken in DFT, so any distortion that orders the orbitals at the face may have been missed. In our tests with a U on six faces whose ions have a choice of orbitals, shaking lowered two surface energies, by 12 and 23%.", "The remaining notes are on the crystal's structure and ground state.", "r²SCAN leaves the 4f electron of trivalent Ce at the Fermi level, which can make an insulator a metal. A partly filled 4f shell has several states in r²SCAN, and a calculation can end in one that is up to 0.1 eV per atom above the lowest.", "Beside the open 4f shell of trivalent Ce, Eu or Yb, the gap in r²SCAN usually opens at the 4f levels, and was 4 to 8 times too narrow in our tests on five oxides.", "r²SCAN can choose the wrong magnetic order, or give one to a crystal that really has none."], "caution": "Some of these results are doubtful; see the notes after them.", "values": {"surface_energy_J_per_m2": 1.01, "ionisation_energy_eV": null, "electron_affinity_eV": null, "highest_filled_level_of_the_slab_below_the_vacuum_eV": 2.13, "tensile_surface_stress_averaged_over_directions_N_per_m": 0.2, "outer_atoms_move_out_from_slab_middle_A": {"Ce": -0.23}, "moment_within_spheres_of_topmost_atoms_μB": {"Ce": 0.92, "Mn": 4.02}, "their_moment_within_spheres_in_the_crystal_μB": {"Ce": 0.89, "Mn": 3.86}}, "structure": {"origin_choice": 2, "cell": {"a": 4.082, "c": 8.903}, "sites": [["Ce", "2c", 0.25, 0.25, 0.3672], ["Mn", "2a", 0.75, 0.25, 0], ["As", "2c", 0.25, 0.25, 0.8307], ["O", "2b", 0.75, 0.25, 0.5]], "relaxed_in": "r²SCAN", "starting_structure": "a calculated one from the Materials Project", "slab": {"atoms": 48, "thickness_A": 11.1, "surface_cell": {"a": 4.08, "b": 19.59, "gamma": 90.0}}}, "ground_state": {"method": "r²SCAN", "program": "dft", "energy_above_hull_meV_per_atom": 0, "magnetic_order": "antiferromagnetic"}, "notes_on_the_results": {"notes": ["Those differ slightly, which adds to the error of any difference between the runs, and can by itself fail a check.", "A thicker slab gave no result, so no band edges are given, and its other values are from one thin slab alone. A run needed more time or memory than it was given.", "The slab is bare and stoichiometric. A learned potential (PET-OMat) chose its cut and starting positions, from which r²SCAN relaxed it. A reconstruction may have been missed.", "The remaining notes are on the crystal's structure and ground state.", "In its magnetic order, a distortion shifts atoms by up to 0.02 Å, which is averaged out in the structure that is given."]}, "run_times": {"this_property": ["The learned potential PET-OMat, first guess at the structure, which DFT may not use (8 atoms): 10 s on 4 vCPUs (Intel Xeon).", "The learned potential PET-OMat, screening and relaxations of candidate slabs, 4 runs (at most 96 atoms): from 47 s (1 face) to 1.7 min (12 faces) on 16 vCPUs, summing to 4.4 min.", "r²SCAN single point, with its SCF unconverged, 2 runs (spin-polarised, cell with vacuum): 49 min (48 atoms, 25 k-points) and 1.9 h (40 atoms, 56 k-points) on 16 vCPUs (Intel Xeon).", "r²SCAN single point, unfinished (48 atoms, 25 k-points, spin-polarised, cell with vacuum): 5.0 h on 32 vCPUs (Intel Xeon).", "r²SCAN relaxation in a fixed cell (48 atoms, 12 k-points, spin-polarised, cell with vacuum, 9 steps): 10 min on 16 vCPUs (AMD EPYC).", "r²SCAN single point (48 atoms, 14 k-points, spin-polarised, cell with vacuum): 13 min on 16 vCPUs (Intel Xeon).", "r²SCAN single point, 2 runs (spin-polarised): 3.1 min (16 atoms, 140 k-points) and 9.2 min (8 atoms, 1,512 k-points) on 16 vCPUs (Intel Xeon).", "r²SCAN single point (40 atoms, 56 k-points, spin-polarised, cell with vacuum): 3.1 h on 32 vCPUs (Intel Xeon).", "r²SCAN relaxation in a fixed cell, unfinished (80 atoms, 12 k-points, spin-polarised, cell with vacuum): 5.7 h on 16 vCPUs (Intel Xeon).", "r²SCAN relaxation in a fixed cell, with its SCF unconverged, 2 runs (40 atoms, spin-polarised, cell with vacuum): 22 min (12 k-points) and 39 min (27 k-points) on 16 vCPUs (Intel Xeon).", "r²SCAN relaxation in a fixed cell, 2 runs (40 atoms, spin-polarised, cell with vacuum): 2.9 h (27 k-points, 10 steps) and 4.0 h (12 k-points, 9 steps) on 32 vCPUs.", "r²SCAN single point with band energies, 2 runs (8 atoms, bands at 1 k-point, spin-polarised): 1.7 min (75 k-points) and 2.7 min (128 k-points) on 4 vCPUs (Intel Xeon).", "HSE06 single point with band energies (8 atoms, 75 k-points, bands at 5 k-points, spin-polarised): 5.1 min on 16 vCPUs (Intel Xeon).", "Together these used 641 vCPU-hours.", "These runs were for 3 cuts of its faces together."]}}